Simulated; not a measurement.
{"formula": "ZrCuSiAs", "space_group": "P4/nmm", "property": "dilute substitutional solute", "of": {"solute": "Sb"}, "method": {"name": "r²SCAN supercell, relaxed in a fixed cell and corrected for its strain", "program": "dft", "known_error": "In pure non-magnetic metals, plain r²SCAN missed 22 measured heats of solution by 0.13 eV on average and up to 0.5, 32 changes of volume by 0.6 Å³ and up to 3.8, with transition metals' the worst, and 18 bindings with a vacancy by 0.07 eV and up to 0.2, and all three heats at saturation were 0.3 to 0.7 eV too high; no compound was checked."}, "notes": ["One atom of Sb took the place of one of Si or As or Zr or Cu in a supercell of 64 atoms that repeats every 10.3 Å, and the atoms were relaxed in the fixed cell. Each of four unlike sites was calculated."], "caution": "Some of these results are doubtful; see the notes after them.", "values": {"replaces": "Si", "heat_of_solution_from_its_element_eV": 0.7, "chemical_potential_of_the_replaced_atom_for_that_heat_from_its_element_eV": 0.0, "heat_of_solution_at_saturation_eV": 0.7, "change_of_volume_Å3_per_solute_atom": 9.8}, "structure": {"origin_choice": 2, "cell": {"a": 3.65, "c": 9.707}, "sites": [["Zr", "2c", 0.25, 0.25, 0.2785], ["Cu", "2a", 0.75, 0.25, 0], ["Si", "2b", 0.75, 0.25, 0.5], ["As", "2c", 0.25, 0.25, 0.8245]], "relaxed_in": "r²SCAN", "starting_structure": "a calculated one from the Materials Project"}, "ground_state": {"method": "r²SCAN", "program": "dft", "energy_above_hull_meV_per_atom": 14, "magnetic_order": "none"}, "notes_on_the_results": {"notes": ["Its heat of solution on Si is 0.70 eV, counted from rhombohedral Sb (space group R-3m). That is for the growth of the host that favours the solute most, with a chemical potential, counted from the element at 0 K, of 0.00 eV for Si, in equilibrium with elemental Si. The heat would be 0.83 eV on As, 2.49 eV on Zr and 3.76 eV on Cu, in the growth that favours each. So those differences needn't be site preferences. The Sb prefers the site of Si to that of As by 0.23 eV where the host is grown poorest in Si or Zr or Cu, and the site of Si to that of As by 0.12 eV where it is poorest in As. None of the compounds of Sb that were calculated would form first in that growth, so the heat at saturation is the same. The higher the heat at saturation, the less dissolves.", "With the Sb on Si, relaxing moves the nearest atoms: 4 Si by 0.12 Å outwards; 4 Zr by 0.07 Å outwards. The Sb stays on the site, and as nearest neighbours has 4 Si at 2.70 Å and 4 Zr at 2.89 Å. By the cell's stress and the host's bulk modulus, each atom of Sb would swell the crystal by 9.8 Å³, or 61% of a mean atom's volume. For the fixed cell's strain, 0.03 eV has been taken off its energy there. For a large misfit, larger cells changed the heats by up to 0.2 eV in our three tests, and may change them by more. This state has no moments, and no run started with one on the solute.", "On As the Sb would change the volume by +8.5 Å³, and has 4 Cu at 2.59 Å and 4 Zr at 2.84 Å. On Zr it would change the volume by +11.7 Å³, and has 4 Si at 2.70 Å, 4 As at 2.99 Å and 4 Cu at 3.59 Å. On Cu it would change the volume by +17.0 Å³, and has 4 Cu at 2.65 Å and 4 As at 2.78 Å.", "No site between the atoms was calculated. Each cell was relaxed again after the Sb had been pushed 0.3 Å off its place, so that no symmetry could hold it. That gained no more than 0.02 eV. A lower form may still have been missed. Zero-point motion and the entropy of vibrations are left out."]}, "run_times": {"this_property": ["Choice of a supercell: 3 s on 16 vCPUs (Intel Xeon).", "r²SCAN single point, 3 runs (8 atoms, 1,176 k-points): 28 to 33 s each on 4 vCPUs (Intel Xeon), summing to 94 s.", "r²SCAN single point, 8 runs (64 atoms): from 21 s (16 k-points, spin-polarised) to 2.4 min (147 k-points) on 16 vCPUs, summing to 8.8 min.", "r²SCAN relaxation in a fixed cell, 12 runs (64 atoms, 16 k-points): from 15 s (4 steps) to 1.9 min (5 steps) on 16 vCPUs, summing to 8.8 min.", "Together these used 4.8 vCPU-hours.", "Its runs, timed or not, include those on the perfect crystal, but not any shared ones behind its elements' energies and its competing phases."]}}